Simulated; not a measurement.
{"formula": "YBi2MnO6", "space_group": "P1", "property": "Bader charges", "method": {"name": "r²SCAN+U (U = 1.7 eV on Mn), with Bader's analysis of the density", "program": "our DFT code", "known_error": "In our tests on over 100 crystals, our DFT code's and VASP's mean charges of an element differed by 0.01 e in the median, and by about 0.3 e at most, in perchlorates, where our DFT code's match a calculation with all the electrons."}, "notes": ["Sites are numbered by element in the order of the structure's list, and are given only where an element's atoms differ by 0.05 e or more.", "A Bader charge is not an oxidation state: in a salt it's usually smaller, and in an alloy it also counts how the atoms share the space.", "Our own script averages the atoms' charges, and gives any maximum of the density on a bond between two like atoms of a non-metal or metalloid to those atoms.", "The values leave out spin–orbit coupling.", "The remaining notes are on the crystal's structure and ground state.", "In our tests on oxides, the gap in r²SCAN with a U missed measured ones by 0.5 eV on average, and was about as often too wide as too narrow.", "r²SCAN+U can choose the wrong magnetic order, or give one to a crystal that really has none."], "caution": "The crystal's structure or ground state is in some doubt; see the notes after the results.", "structure": {"cell": {"a": 5.543, "b": 5.789, "c": 6.037, "alpha": 118.32, "beta": 117.33, "gamma": 90.26}, "sites": [["Y", "1a", 0, 0, 0], ["Bi", "1a", 0.2503, 0.829, 0.549], ["Bi", "1a", 0.7973, 0.3465, 0.5756], ["Mn", "1a", 0.4947, 0.465, 0.9579], ["O", "1a", 0.1418, 0.157, 0.46], ["O", "1a", 0.1974, 0.6372, 0.9675], ["O", "1a", 0.3363, 0.1717, 0.9736], ["O", "1a", 0.6321, 0.6754, 0.8476], ["O", "1a", 0.7343, 0.2431, 0.8763], ["O", "1a", 0.8411, 0.6943, 0.4867]], "relaxed_in": "r²SCAN+U (U = 1.7 eV on Mn)", "starting_structure": "a calculated one from the Alexandria database"}, "values": {"mean_charges_e": {"Y": 2.22, "Bi": 1.87, "Mn": 1.83, "O": -1.3}, "charges_of_unlike_sites_e": {"O1": -1.34, "O2": -1.27, "O3": -1.28, "O4": -1.29, "O5": -1.29, "O6": -1.31}, "mean_basin_volumes_Å3": {"Y": 12.4, "Bi": 20.0, "Mn": 8.7, "O": 14.0}}, "ground_state": {"method": "r²SCAN+U", "program": "our DFT code", "energy_above_hull_meV_per_atom": 90, "magnetic_order": "ferromagnetic", "kind_of_order_is_decided_in_this_method": false}, "notes_on_the_results": {"notes": ["The remaining notes are on the crystal's structure and ground state.", "The magnetic order is undecided, since the lowest states are too close to rank with confidence.", "The gap depends on the order: in r²SCAN+U and on the same k-points, another state, with opposed spins and no net moment, has a gap that is 0.08 eV wider."]}, "run_times": {"this_property": ["Our DFT code, r²SCAN+U single point with Bader charges (10 atoms, 288 k-points, spin-polarised): 48 s on 16 vCPUs (AMD EPYC)."]}}